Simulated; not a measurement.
{"formula": "Cu2CdGeTe4", "space_group": "I-42m", "property": "lattice thermal conductivity", "of": {"temperature_K": 600}, "method": {"name": "the phonons' Boltzmann equation with three-phonon, four-phonon and isotope scattering, and wave-like tunnelling between branches, on forces from r²SCAN+rVV10", "program": "The DFT code, phono3py 4.13 and FourPhonon 1.3, with our own scripts for the force constants", "known_error": "In our tests near 300 K, some in PBEsol, crystals that were too anharmonic for this method or had imaginary modes came out at 0.3 to 4 times the measured value."}, "notes": ["The crystal is taken as perfectly ordered, and any mixing of its elements on one kind of site, as in a solid solution, would usually lower the conductivity, and greatly if their masses differ widely.", "Wavevectors q are in the reciprocal axes of the conventional cell.", "The values leave out spin–orbit coupling.", "The remaining notes are on the crystal's structure and ground state.", "r²SCAN+rVV10 puts Cu's and Ag's filled d levels too high, so such a compound's gap is typically 0.6 to 1.1 eV too narrow, and can close.", "With spin–orbit coupling a gap in r²SCAN+rVV10 is usually too narrow, so it needn't be nearer the real one than the gap without."], "caution": "Some of these results are doubtful; see the notes after them.", "values": {"conductivity_W_per_m_K": null}, "structure": {"cell": {"a": 6.151, "c": 11.918}, "sites": [["Cu", "4d", 0, 0.5, 0.25], ["Cd", "2a", 0, 0, 0], ["Ge", "2b", 0, 0, 0.5], ["Te", "8i", 0.2359, 0.2359, 0.3622]], "relaxed_in": "r²SCAN+rVV10", "starting_structure": "a calculated one from the Materials Project"}, "ground_state": {"method": "r²SCAN+rVV10", "program": "dft", "energy_above_hull_meV_per_atom": 13, "magnetic_order": "none"}, "notes_on_the_results": {"notes": ["The conductivity isn't settled at 600 K, since in displacements as large as thermal motion's the cubic forces are 30.7% of the harmonic ones, and we trust this perturbation theory only up to 30%. The fitted force constants give no imaginary phonon.", "The solution itself came to 2.16 W/(m K), as a mean over directions. That and the figures below may be far off, and count as no values. In our tests, crystals that were too anharmonic mostly came out at 0.4 to 0.9 times their measured conductivities, but CuI at 4 times. The force constants were fitted to the forces in 140 randomly displaced supercells, without the long-range forces of Born charges, for which the crystal's gap in r²SCAN+rVV10 is too narrow.", "By direction, the solution came to 2.35 W/(m K) in the plane of a and b, and 1.79 along c.", "The heat capacity is 1.46 MJ/(m³ K). In displacements as large as classical thermal motion's, the cubic forces are 31% of the harmonic ones. The strongest bonds set that figure, which says little of a loosely held atom. Over all the modes, most of which carry little heat, the phonons' widths are on average 4.6% of their frequencies, and would be 2.4% without four-phonon scattering. Four-phonon collisions make 28% of the scattering of those that carry the heat.", "Half of the heat is carried by phonons below 28 cm⁻¹, and nine tenths below 78, in a spectrum that reaches 232 and whose widest gap runs from 179 to 208. Half is carried by free paths of over 38 nm, in modes that hold 0.80% of the heat capacity. Half is carried by phonons that are faster than 1.9 km/s, and half by those that live longer than 21 ps. These medians follow whichever modes still carry the heat, so more scattering can raise them.", "By frequency, 33% of the heat is carried below 20 cm⁻¹, and from there, in steps of 10 cm⁻¹, the shares are 23, 15, 8, 6, 4, 3, 3 and 2%, with 4% above 100. By branch, counted from the lowest at each wavevector, the first 6 carry 28, 27, 19, 2, 5 and 3%, and the other 18 together 15%.", "These are the 8 modes with the largest shares of the heat on this mesh of 1,210 wavevectors, each with its number of equivalent wavevectors, its frequency, speed and lifetime, and their joint share: branch 3 at q = (1/11, 0, 0), ×4, 17 cm⁻¹, 3.5 km/s, 90 ps, 5.6%; branch 1 at q = (1/11, 0, 0), ×4, 11 cm⁻¹, 2.2 km/s, 140 ps, 3.4%; branch 2 at q = (1/11, 0, 0), ×4, 11 cm⁻¹, 2.2 km/s, 140 ps, 3.4%; branch 3 at q = (0, 0, 1/5), ×2, 19 cm⁻¹, 3.4 km/s, 93 ps, 3.2%; branch 2 at q = (1/11, 0, 1/5), ×8, 16 cm⁻¹, 2.1 km/s, 66 ps, 2.9%; branch 1 at q = (1/11, 0, 1/5), ×8, 11 cm⁻¹, 1.4 km/s, 140 ps, 2.9%; branch 3 at q = (1/11, 1/11, 0), ×4, 27 cm⁻¹, 3.7 km/s, 45 ps, 2.8%; branch 3 at q = (1/11, 0, 1/5), ×8, 28 cm⁻¹, 3.6 km/s, 21 ps, 2.6%. The modes nearest Γ also stand for the longer waves that the mesh misses, so their shares, and those of the lowest frequencies, depend on the mesh. The four-phonon rates are sampled at random, so the lifetime and share of a mode that is scattered mostly that way can be far off.", "It would be 46% higher without four-phonon scattering, 1% higher with one isotope of each element, and 1% lower by relaxation times, which treat every collision as resisting the flow. Tunnelling between modes gives 6% of it, or 0.12 W/(m K), which is left out of the shares of the heat above. Tunnelling isn't calculated again for any figure in grains, with one isotope or without four-phonon scattering. Our own correction for the longest sound waves, which phono3py's mesh samples poorly, gives 13% of the conductivity. In grains of 100 nm, whose walls scatter every phonon, it is 1.40 W/(m K), or 65% as much.", "At 600 K its phonons are strongly damped. Heat then also shifts their frequencies, which is left out, and can change the value by a third or more.", "A separate calculation of its harmonic spectrum, by frozen waves, found no imaginary mode at its own wavevectors."]}, "run_times": {"this_property": ["Drawing of randomly displaced supercells: 1 s on 4 vCPUs (AMD EPYC).", "r²SCAN+rVV10 single point, 128 runs: from 17 s (24 atoms, 12 k-points) to 2.0 min (32 atoms, 12 k-points) on 16 vCPUs, summing to 1.9 h.", "r²SCAN+rVV10 single point, 16 runs (24 atoms, 9 k-points): 50 to 79 s each on 4 vCPUs, summing to 17 min.", "phono3py and FourPhonon, phonon Boltzmann transport with three-phonon scattering and randomly sampled four-phonon processes, after a fit of force constants to given forces (8 atoms, 1,210 three-phonon q-points): 2.7 min on 16 vCPUs (Intel Xeon).", "Together these used 31 vCPU-hours."]}}